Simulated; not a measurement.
{"material": "amorphous SiO₂/largely crystalline HfO₂ with an oxide layer of 75% Dy and 25% Al", "family": "dipole layers between amorphous silica and largely crystalline hafnia", "design": {"dopant": "Dy", "codopant": "Al", "share": 25}, "added_cations_1e14_per_cm2": {"Al": 1.81, "Dy": 5.44}, "method": "Learned potentials made this structure. NEP89 quenched the two films, and PET-MAD relaxed them, and then, with every mass set to 25 u, melted the middle of the stack at 5000 K, held it at 3200 K for 4.5 ps, cooled it to 1400 K in 9 ps and then to 100 K, and relaxed it. r²SCAN in our DFT code at 500 eV (PAW, Γ point, dipole correction) then relaxed it for up to 12 steps, towards 0.12 eV/Å. Atoms tagged 0 stayed where the potentials put them, and those tagged 2 moved as one body. The undoped stacks' and crystalline oxides' values were calculated beforehand in our DFT code, with the same PAW files. A threshold shift is the vacuum step of a blank, which is the same stack with a layer of HfO₂, less this stack's. The learned potential is poor for open 4f shells, so it melted Y in place of Dy, and only the DFT relaxation tells the two apart. There Dy is trivalent, with its 4f electrons held in the core, so their levels are left out of the gap.", "check_against_measurements": "This method missed its check: for six elements, differences between mean shifts were 0.32 V off, where 0.25 was allowed and predicting no change gives 0.44. That supports a large change's direction, and not its size. The other quantities are unchecked. Measured with Al alone, in other stacks: +40 mV for each 10¹⁴/cm² (Suarez-Segovia et al., IEEE Electron Device Letters), and +0.12 V for 0.56 nm of its oxide (Zheng et al., IEEE Transactions on Electron Devices, 2022). Measured with Dy alone, in other stacks: about −0.25 V from a 1 nm cap, of which an unknown share reached the interface (Van Elshocht et al., Journal of Vacuum Science and Technology B 27, 209, 2009).", "limits": "There is no silicon channel, gate metal or fixed charge, and the layer was put at the interface by hand. The potentials have no explicit long-range electrostatics. PET-MAD's energies favour large dipoles more than r²SCAN's do, so it probably exaggerates differences between layers. The slab's free faces can set its gap. The melt's height is fixed by an assumed volume for each oxide, which the added thickness mostly repeats.", "note": "This is one small glass. Its step scatters from glass to glass by 0.6 to 1.2 V, depending on the layer, so only the mean of many is a prediction. A state's shares are as our DFT code divides it among the atoms, and another division would give other shares.", "caution": "Some of these results are doubtful; see the notes after them.", "zero_of_the_shifts": "The blank only adds HfO₂ to HfO₂, which should shift nothing, yet its vacuum step lies 0.26 ± 0.05 V from that of the stack with no layer, for an unknown cause. So the zero of these shifts is unsure by about that much, and those from the blank were mostly more negative than the measured ones.", "threshold_shift_of_all_cells_V": {"mean": -0.287, "standard_error": 0.082, "cells": 128, "mean_from_the_stack_with_no_layer": -0.023}, "r2SCAN": {"vacuum_step_hafnia_less_silica_eV": -1.523, "slab_gap_eV": 4.141, "highest_filled_state_shares": {"Si": 0.0, "O": 0.95, "Hf": 0.02, "Al": 0.0, "Dy": 0.02}, "lowest_empty_state_shares": {"Si": 0.0, "O": 0.47, "Hf": 0.51, "Al": 0.0, "Dy": 0.02}, "threshold_shift_V": -0.394, "largest_force_left_eV_per_angstrom": 0.108, "dopants": {"Al": {"effective_coordination_number": 3.95, "oxygen_bond_angstrom": 1.755, "share_of_its_oxygens_on_Si": 0.43, "share_of_its_oxygens_on_Hf": 0.57}, "Dy": {"effective_coordination_number": 4.81, "oxygen_bond_angstrom": 2.214, "share_of_its_oxygens_on_Si": 0.5, "share_of_its_oxygens_on_Hf": 0.55}}, "Si_O_Si_bridges": 42, "oxygens_on_one_Si": 12, "O_O_bonds": 0}, "structure_from_the_learned_potentials": {"cell_angstrom": [10.5, 10.5, 29.0], "elements": "Si Si O O Si O Si O O O O O Si O O O Si O O O O Si O O Si O O O O O Si O O O O O O Si O O Si O O O Si O O O O O O Si O Si O O O Si O Si Si O Si Si Si Si Si O Si O Si O O O O Hf O Hf O O Hf O O Hf Hf Hf O Hf Hf O Hf O O O O O O O O Hf Hf O O O Hf Hf O Hf O O O O O Hf O O Hf Hf O O O Hf O O O O O Hf O O O Hf Hf O O O O Hf Hf Hf O O O O O Al Dy O O Dy Dy Dy O O Dy O O O Al Dy O O O O", "tags": "11101100101010010100111100111001100011101110011100100000011110100000011022212222111112112111122221212221221222112112221111211121112221221121212111111111111111111111", "positions_angstrom": [[6.914, 4.38, 14.833], [1.968, 5.173, 10.262], [9.76, 7.731, 10.044], [8.092, 8.083, 7.88], [0.281, 3.082, 9.14], [7.947, 5.599, 14.724], [3.524, 4.917, 7.905], [3.116, 3.634, 6.961], [1.591, 9.293, 10.265], [4.098, 6.416, 5.413], [4.327, 3.036, 11.805], [0.769, 2.7, 5.984], [0.766, 7.922, 10.724], [2.774, 8.664, 6.383], [2.64, 6.227, 7.546], [7.685, 1.387, 9.82], [5.498, 5.743, 6.046], [0.695, 4.614, 9.411], [1.29, 6.825, 5.458], [4.812, 10.078, 5.977], [4.02, 8.373, 10.434], [5.26, 4.419, 11.956], [2.062, 4.586, 11.718], [3.558, 0.523, 10.873], [6.309, 0.128, 6.172], [5.06, 5.32, 7.552], [8.501, 8.497, 14.066], [4.493, 5.855, 11.836], [3.32, 4.686, 9.472], [6.863, 2.955, 7.615], [2.055, 2.389, 6.94], [5.178, 2.022, 9.417], [1.776, 6.761, 10.249], [10.346, 6.828, 7.799], [1.585, 2.335, 8.498], [8.13, 5.674, 8.893], [0.375, 1.855, 13.008], [7.587, 1.186, 11.436], [5.996, 1.106, 11.756], [6.619, 6.899, 5.989], [9.876, 2.814, 12.1], [10.321, 2.488, 10.56], [6.149, 6.985, 10.211], [3.594, 10.123, 8.412], [2.75, 7.057, 6.152], [8.113, 5.951, 11.513], [6.31, 4.37, 10.693], [8.319, 10.419, 12.176], [6.418, 1.572, 5.412], [9.166, 7.465, 5.558], [8.296, 2.462, 12.151], [3.431, 10.082, 6.806], [10.021, 4.987, 6.047], [7.791, 7.989, 6.272], [2.642, 0.963, 6.442], [6.151, 4.342, 5.438], [6.517, 0.387, 7.756], [4.992, 7.382, 11.309], [0.549, 7.712, 12.351], [3.176, 9.678, 9.962], [4.714, 1.667, 10.928], [9.66, 3.036, 7.967], [7.166, 5.711, 10.262], [9.029, 7.041, 8.719], [10.364, 6.546, 6.188], [6.956, 3.012, 5.982], [6.589, 1.735, 8.642], [8.534, 3.008, 5.585], [9.867, 3.431, 6.393], [10.138, 4.263, 12.758], [8.116, 10.048, 13.773], [7.341, 9.453, 5.719], [5.997, 7.422, 23.582], [8.389, 9.171, 21.574], [3.189, 0.421, 23.529], [5.594, 4.255, 18.226], [5.668, 2.172, 21.771], [9.806, 0.418, 22.06], [5.996, 0.422, 23.582], [3.14, 9.172, 21.572], [1.736, 4.097, 16.486], [9.157, 8.824, 17.71], [1.486, 5.822, 17.696], [3.236, 2.158, 19.348], [2.538, 10.076, 16.443], [7.141, 9.171, 23.159], [3.147, 8.381, 15.421], [8.775, 2.158, 19.324], [4.555, 7.422, 22.055], [6.638, 0.902, 16.717], [2.842, 9.066, 19.449], [4.204, 9.256, 17.878], [1.572, 5.352, 14.844], [5.668, 5.671, 21.77], [3.139, 2.173, 21.573], [0.747, 0.418, 23.585], [3.139, 5.675, 21.573], [4.33, 4.035, 19.906], [8.437, 3.922, 23.534], [8.429, 5.474, 19.414], [1.892, 5.669, 23.16], [5.996, 3.923, 23.584], [0.417, 9.17, 21.772], [4.816, 2.271, 17.995], [7.142, 5.671, 23.16], [1.892, 2.169, 23.16], [7.46, 2.849, 14.99], [7.141, 2.17, 23.16], [0.747, 3.92, 23.588], [3.188, 3.921, 23.528], [5.974, 4.375, 16.201], [1.66, 7.345, 19.728], [8.389, 2.172, 21.576], [5.328, 7.48, 17.996], [6.651, 10.475, 14.248], [3.189, 7.422, 23.531], [9.805, 7.419, 22.06], [4.556, 3.922, 22.056], [2.408, 0.735, 18.267], [9.699, 3.928, 19.934], [7.308, 3.66, 19.056], [2.772, 5.652, 19.335], [0.417, 5.669, 21.773], [6.581, 8.891, 18.813], [0.022, 7.464, 15.917], [9.395, 7.417, 19.893], [0.416, 2.17, 21.775], [5.713, 0.259, 18.36], [1.197, 10.384, 15.066], [6.118, 7.77, 16.196], [0.749, 7.419, 23.585], [1.894, 9.168, 23.159], [9.805, 3.919, 22.061], [2.163, 3.647, 18.551], [8.438, 7.422, 23.534], [8.438, 0.42, 23.532], [6.58, 6.065, 18.758], [8.457, 9.366, 19.453], [4.556, 0.423, 22.057], [0.244, 7.391, 18.046], [5.667, 9.172, 21.769], [9.753, 0.404, 19.937], [8.389, 5.673, 21.575], [9.085, 1.983, 17.421], [4.123, 0.344, 15.503], [0.217, 1.239, 14.672], [5.148, 2.15, 15.468], [5.314, 8.137, 12.67], [1.566, 8.92, 17.851], [8.333, 7.461, 16.098], [1.489, 7.527, 14.472], [5.147, 8.967, 14.605], [9.037, 0.602, 14.801], [5.889, 4.276, 13.5], [9.3, 6.313, 13.035], [3.261, 3.323, 15.482], [4.153, 5.751, 17.853], [4.18, 7.478, 19.834], [8.12, 1.578, 16.048], [1.836, 3.656, 13.509], [7.281, 0.712, 19.451], [0.625, 2.742, 15.528], [4.323, 0.371, 19.961], [9.168, 5.99, 17.69]]}, "structure_after_r2SCAN": {"cell_angstrom": [10.5, 10.5, 29.0], "elements": "Si Si O O Si O Si O O O O O Si O O O Si O O O O Si O O Si O O O O O Si O O O O O O Si O O Si O O O Si O O O O O O Si O Si O O O Si O Si Si O Si Si Si Si Si O Si O Si O O O O Hf O Hf O O Hf O O Hf Hf Hf O Hf Hf O Hf O O O O O O O O Hf Hf O O O Hf Hf O Hf O O O O O Hf O O Hf Hf O O O Hf O O O O O Hf O O O Hf Hf O O O O Hf Hf Hf O O O O O Al Dy O O Dy Dy Dy O O Dy O O O Al Dy O O O O", "tags": "11101100101010010100111100111001100011101110011100100000011110100000011022212222111112112111122221212221221222112112221111211121112221221121212111111111111111111111", "positions_angstrom": [[7.002, 4.35, 14.596], [1.951, 5.285, 10.225], [9.72, 7.724, 10.059], [8.092, 8.083, 7.88], [0.285, 3.087, 9.122], [8.025, 5.573, 14.482], [3.524, 4.917, 7.905], [3.116, 3.634, 6.961], [1.544, 9.381, 10.181], [4.098, 6.416, 5.413], [4.219, 3.089, 11.72], [0.769, 2.7, 5.984], [0.77, 7.988, 10.62], [2.774, 8.664, 6.383], [2.64, 6.227, 7.546], [7.686, 1.418, 9.786], [5.498, 5.743, 6.046], [0.675, 4.613, 9.464], [1.29, 6.825, 5.458], [4.812, 10.078, 5.977], [3.941, 8.408, 10.452], [5.23, 4.445, 11.837], [2.081, 4.954, 11.757], [3.523, 0.557, 10.86], [6.309, 0.128, 6.172], [5.06, 5.32, 7.552], [8.542, 8.452, 13.824], [4.548, 5.922, 11.79], [3.29, 4.705, 9.473], [6.863, 2.955, 7.615], [2.055, 2.389, 6.94], [5.151, 2.014, 9.37], [1.744, 6.862, 10.018], [10.346, 6.828, 7.799], [1.585, 2.335, 8.498], [8.13, 5.674, 8.893], [0.397, 1.872, 12.861], [7.563, 1.209, 11.386], [5.966, 1.203, 11.729], [6.619, 6.899, 5.989], [9.856, 2.816, 12.005], [10.294, 2.431, 10.488], [6.028, 6.962, 9.951], [3.594, 10.123, 8.412], [2.75, 7.057, 6.152], [7.861, 6.006, 11.482], [6.221, 4.345, 10.534], [8.328, 10.406, 11.987], [6.418, 1.572, 5.412], [9.166, 7.465, 5.558], [8.283, 2.468, 12.109], [3.431, 10.082, 6.806], [10.021, 4.987, 6.047], [7.791, 7.989, 6.272], [2.642, 0.963, 6.442], [6.151, 4.342, 5.438], [6.517, 0.387, 7.756], [5.031, 7.416, 11.169], [0.61, 7.742, 12.227], [3.141, 9.722, 9.942], [4.671, 1.706, 10.88], [9.66, 3.036, 7.967], [7.058, 5.712, 10.149], [9.029, 7.041, 8.719], [10.364, 6.546, 6.188], [6.956, 3.012, 5.982], [6.589, 1.735, 8.642], [8.534, 3.008, 5.585], [9.867, 3.431, 6.393], [10.149, 4.287, 12.565], [8.178, 10.006, 13.576], [7.341, 9.453, 5.719], [6.052, 7.422, 23.25], [8.444, 9.17, 21.243], [3.244, 0.421, 23.198], [5.662, 4.232, 17.937], [5.723, 2.171, 21.439], [9.861, 0.417, 21.728], [6.051, 0.422, 23.25], [3.194, 9.172, 21.241], [1.817, 4.025, 16.26], [9.234, 8.81, 17.387], [1.555, 5.792, 17.417], [3.302, 2.141, 19.037], [2.619, 10.059, 16.118], [7.195, 9.17, 22.828], [3.237, 8.347, 15.152], [8.842, 2.146, 19.012], [4.61, 7.421, 21.724], [6.677, 0.895, 16.444], [2.909, 9.072, 19.116], [4.29, 9.248, 17.549], [1.664, 5.244, 14.657], [5.723, 5.67, 21.438], [3.194, 2.172, 21.241], [0.802, 0.418, 23.254], [3.194, 5.674, 21.241], [4.395, 4.026, 19.595], [8.492, 3.922, 23.202], [8.498, 5.457, 19.092], [1.947, 5.668, 22.828], [6.051, 3.922, 23.252], [0.472, 9.17, 21.44], [4.864, 2.258, 17.68], [7.196, 5.67, 22.829], [1.947, 2.169, 22.828], [7.563, 2.833, 14.752], [7.196, 2.17, 22.829], [0.802, 3.919, 23.256], [3.242, 3.921, 23.196], [6.054, 4.357, 15.946], [1.727, 7.354, 19.422], [8.444, 2.172, 21.244], [5.399, 7.456, 17.696], [6.734, 10.476, 14.063], [3.244, 7.421, 23.2], [9.859, 7.419, 21.729], [4.61, 3.922, 21.724], [2.478, 0.709, 17.965], [9.772, 3.92, 19.607], [7.38, 3.644, 18.744], [2.84, 5.661, 19.034], [0.472, 5.669, 21.442], [6.656, 8.873, 18.506], [0.107, 7.416, 15.599], [9.458, 7.41, 19.568], [0.471, 2.169, 21.443], [5.782, 0.238, 18.072], [1.275, 10.355, 14.773], [6.199, 7.74, 15.914], [0.803, 7.419, 23.253], [1.948, 9.168, 22.827], [9.859, 3.918, 21.729], [2.203, 3.627, 18.314], [8.493, 7.421, 23.203], [8.493, 0.42, 23.201], [6.653, 6.049, 18.448], [8.533, 9.356, 19.124], [4.611, 0.422, 21.725], [0.333, 7.375, 17.726], [5.722, 9.172, 21.438], [9.826, 0.394, 19.614], [8.444, 5.673, 21.243], [9.154, 1.92, 17.126], [4.184, 0.332, 15.158], [0.271, 1.2, 14.489], [5.228, 2.13, 15.145], [5.572, 8.197, 12.435], [1.658, 8.891, 17.516], [8.405, 7.415, 15.832], [1.639, 7.363, 14.213], [5.234, 8.952, 14.372], [9.113, 0.536, 14.582], [5.917, 4.208, 13.326], [9.318, 6.354, 12.787], [3.335, 3.252, 15.223], [4.217, 5.732, 17.542], [4.241, 7.475, 19.512], [8.166, 1.53, 15.775], [1.92, 3.593, 13.295], [7.354, 0.694, 19.146], [0.693, 2.684, 15.344], [4.387, 0.362, 19.644], [9.251, 5.966, 17.382]]}, "notes_on_the_results": {"known_limit": "Where our DFT code holds a lanthanide's 4f shell in the core, it uses pslibrary's PAW files with an added f projector. That projector was set by agreement with VASP, so a repeat in VASP isn't wholly independent. "}, "run_times": ["melt and quench of 2 cells with the learned potential PET-MAD, 64 runs (164 atoms): 2,226 to 5,604 s each on 4 vCPUs (AMD EPYC, Intel Xeon).", "r²SCAN relaxation in our DFT code, 128 runs (164 atoms): 126 to 999 s each on 16 vCPUs (AMD EPYC, Intel Xeon).", "HSE06 single point in our DFT code, 4 runs (164 atoms): 630 to 1,630 s each on 16 vCPUs (AMD EPYC, Intel Xeon)."]}